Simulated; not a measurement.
{"fragment": "CH3NC(CH3)(O)NCH3", "formula": "C4H9N2O", "face": "Ni(111)", "about": "Part of a network of reactions for the thermal atomic layer deposition of Ni on itself. The slab was cut from the crystal at rev-vdW-DF2's lattice (a = 3.497 Å), and is 6.1 Å thick, with its lowest 50% of atoms held. It's a magnet in rev-vdW-DF2, with up to 0.7 μB on an atom, and the learned potentials that proposed its structures take no spin. In rev-vdW-DF2's tests of this slab with Cl, CO and an adatom, a finer k-mesh than the energies' moved an energy of adsorption by up to 0.01 eV (0.8%), a wider cell (where the site was the same) by 0.007 eV (0.4%), and more held layers by 0.01 eV (0.6%), where the percentages are of those energies' mean size. r²SCAN+rVV10 makes the clean slab a stronger magnet than rev-vdW-DF2 does (0.81 μB an atom against 0.65), and can stand apart on it: counted from CH₄ and H₂, it puts a C atom 0.48 eV higher, against at most 0.13 on the pure metals without spin.", "method": "Plane-wave PAW DFT. rev-vdW-DF2 made the structures and vibrations, from starts that learned potentials proposed, and r²SCAN+rVV10, optB88-vdW and RPBE are single points on those structures. optB88-vdW is close kin to rev-vdW-DF2, so their agreement shows little, and RPBE has no dispersion, so it binds large fragments too weakly. A star marks what is adsorbed. Each fragment is alone in its cell on a clean face, where a film that grows is crowded and rough. Energies are electronic, with no zero-point energy unless they say so. The slab is Ni64, with its lowest 32 atoms held, in a cell of 0.85 nm² by 22.5 Å, with a dipole correction. Its k-mesh is 2×2 shifted for structures and 3×3 shifted for energies, which are extrapolated from a Gaussian smearing of 0.2 eV. Each energy had a search for lower electronic states. rev-vdW-DF2's also tested for a magnet, and the other methods have spin only where it found one. Free molecules and solids were relaxed in rev-vdW-DF2 too, in cells and meshes of their own, and each method has one cutoff for them and the slab. Atoms count as bonded within 1.22 times the sum of their covalent radii plus 0.1 Å, and hollows of different stacking aren't told apart. Wavenumbers are with the slab held still, so by the reduced mass the stretch of a bond to one of its atoms is too low, by up to about half where that atom is much the lighter.", "search": "The learned potential PET-MAD relaxed 112 starts, which were made by docking it at random sites. It then tried 96 changes to the lowest. Another learned potential relaxed 144 more starts. DFT relaxed 5 of the proposed structures.", "known_errors": ["Against 9 binding energies of H, O and small molecules on Ru, Rh and Ir, derived from measurements, the mean absolute error was 0.33 eV (29% of the mean size) in rev-vdW-DF2, 0.49 (43%) in r²SCAN+rVV10, 0.33 (29%) in optB88-vdW and 0.29 (25%) in RPBE. In rev-vdW-DF2, all of them were too strong. RPBE's error is mostly that of NH₃ and two alkanes, which it binds too weakly or not at all. In rev-vdW-DF2, 7 differences between them of over 0.2 eV (0.61 on average) were 25% off, and 100% had the right sign. So rev-vdW-DF2 missed our pass mark (0.2 eV and 25%, with differences under 50% off and 85% right in sign). Trends between faces are barely tested. No measured case had a halogen, a precursor or a large ligand, or was on Mo or a compound.", "A random 75 early fragments were searched again, about three times as hard and from another seed. In rev-vdW-DF2 that found a state over 0.1 eV lower (3% of a mean formation energy) in 6 of them, by at most 0.8 eV. The larger ones among them had had about 50 to 65 starts on PET-MAD, where later ones have 112."], "first_starts_that_became_something_else_on_PET-MAD": {"Me-amd* + O*": 20, "CH3NC(CH3)(O)NCH2* + H*": 18, "CH3NC(CH3)O* + CH3N*": 14, "cyclo[C(CH3)(O)N(CH3)N(CH3)]*": 7, "others": 7}, "formation_energy_eV": {"reaction": "4 CH4(g) + 2 NH3(g) + H2O(g) → CH3NC(CH3)(O)NCH3* + 7.5 H2(g)", "rev-vdW-DF2": 4.41, "r²SCAN+rVV10": 4.62, "optB88-vdW": 4.26, "RPBE": 7.22, "range": "2.96 eV, 58% of their mean size (0.36 eV without RPBE)", "signs": "agree"}, "in_rev-vdW-DF2": {"bonded": "N to 2 Ni (×2); O to 1 Ni", "bonds_to_the_slab_Å": {"N5–Ni(s)": [1.94, 1.95], "O11–Ni(s)": [1.86], "N12–Ni(s)": [1.94, 1.95]}, "own_bonds_Å": {"C1–N5": 1.47, "N5–C6": 1.54, "C6–C7": 1.53, "C6–O11": 1.35, "C6–N12": 1.54, "N12–C13": 1.47}, "bader_charge_e": -1.02, "bader_charges_e": {"C1": 0.3, "N5": -0.9, "C6": 1.08, "C7": 0.02, "O11": -1.06, "N12": -0.9, "C13": 0.3}, "work_function_eV": {"clean": 5.33, "with_it": 4.13}, "d_band_centre_of_the_bonded_atoms_when_clean_eV": -1.46, "moment_of_the_cell_μB": {"clean": 41.45, "with_it": 41.09}, "largest_move_of_a_slab_atom_Å": 0.33, "wavenumbers_cm-1": "101 116 132 177 192 241 246 253 286 312 337 354 368 423 483 554 561 598 670 679 918 1004 1033 1048 1053 1060 1066 1101 1107 1213 1343 1370 1385 1392 1396 1409 1422 1441 1443 2858 2860 2930 2931 2963 2964 2968 3038 3051", "poses_and_their_eV_above_it_on_the_structures_mesh": [["N to 2 Ni (×2); O to 1 Ni", 0.0], ["N to 2 Ni (×2); O to 3 Ni", 0.22], ["N to 2 Ni; O to 2 Ni; N to 1 Ni", 0.31], ["N to 1 Ni; O to 2 Ni; N to 2 Ni", 0.31], ["N to 2 Ni (×2); O to 3 Ni", 0.35]], "structure_Å": "C1 0.00 0.00 2.65; H2 -0.58 -0.52 3.44; H3 0.60 -0.76 2.13; H4 0.70 0.71 3.13; N5 -0.92 0.66 1.71; C6 -1.73 1.82 2.31; C7 -1.82 1.82 3.83; H8 -0.86 1.83 4.36; H9 -2.40 2.71 4.13; H10 -2.40 0.94 4.14; O11 -2.98 1.81 1.81; N12 -0.91 2.97 1.71; C13 0.01 3.63 2.65; H14 0.62 4.38 2.11; H15 -0.57 4.17 3.42; H16 0.70 2.92 3.14; Ni(s) -0.19 1.81 0.32; Ni(s) -1.51 -0.32 0.14; Ni(s) -2.89 1.81 -0.05; Ni(s) -1.52 3.94 0.14"}, "run_times": ["a search for a fragment's poses with the learned potential PET-MAD (80 atoms): 772 s on 16 vCPUs (AMD EPYC).", "relaxations with a learned potential, and not DFT (80 atoms): 26 s on one shared H100.", "rev-vdW-DF2 relaxation of a slab, 6 runs (64 to 80 atoms): 78 to 398 s each on 16 vCPUs (AMD EPYC).", "rev-vdW-DF2 single point on a slab, with a search for lower electronic states, 3 runs (64 to 80 atoms): 145 to 190 s each on 16 vCPUs (AMD EPYC, Intel Xeon).", "r²SCAN+rVV10 single point on a slab, with a search for lower electronic states, 2 runs (64 to 80 atoms): 444 to 550 s each on 16 vCPUs (AMD EPYC, Intel Xeon).", "optB88-vdW single point on a slab, with a search for lower electronic states, 2 runs (64 to 80 atoms): 158 to 211 s each on 16 vCPUs (AMD EPYC).", "RPBE single point on a slab, with a search for lower electronic states, 2 runs (64 to 80 atoms): 309 to 316 s each on 16 vCPUs (Intel Xeon).", "rev-vdW-DF2 force constants of an adsorbate by finite differences in the DFT code, 3 runs (80 atoms): 726 to 882 s each on 16 vCPUs (AMD EPYC, Intel Xeon)."]}